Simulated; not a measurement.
{"material": "amorphous SiO₂/largely crystalline HfO₂ with an oxide layer of 50% Mo and 50% Pr", "family": "dipole layers between amorphous silica and largely crystalline hafnia", "design": {"dopant": "Pr", "codopant": "Mo", "share": 50}, "added_cations_1e14_per_cm2": {"Mo": 3.63, "Pr": 3.63}, "method": "Learned potentials made this structure. NEP89 quenched the two films, and PET-MAD relaxed them, and then, with every mass set to 25 u, melted the middle of the stack at 5000 K, held it at 3200 K for 4.5 ps, cooled it to 1400 K in 9 ps and then to 100 K, and relaxed it. r²SCAN in our DFT code at 500 eV (PAW, Γ point, dipole correction) then relaxed it for up to 12 steps, towards 0.12 eV/Å. Atoms tagged 0 stayed where the potentials put them, and those tagged 2 moved as one body. The undoped stacks' and crystalline oxides' values were calculated beforehand in our DFT code, with the same PAW files. A threshold shift is the vacuum step of a blank, which is the same stack with a layer of HfO₂, less this stack's. The learned potential is poor for open 4f shells, so it melted La in place of Pr, and only the DFT relaxation tells the two apart. There Pr is trivalent, with its 4f electrons held in the core, so their levels are left out of the gap.", "check_against_measurements": "This method missed its check: for six elements, differences between mean shifts were 0.32 V off, where 0.25 was allowed and predicting no change gives 0.44. That supports a large change's direction, and not its size. The other quantities are unchecked. No measured shift was compared for Mo. No measured shift was compared for Pr.", "limits": "There is no silicon channel, gate metal or fixed charge, and the layer was put at the interface by hand. The potentials have no explicit long-range electrostatics. PET-MAD's energies favour large dipoles more than r²SCAN's do, so it probably exaggerates differences between layers. The slab's free faces can set its gap. The melt's height is fixed by an assumed volume for each oxide, which the added thickness mostly repeats.", "note": "This is one small glass. Its step scatters from glass to glass by 0.6 to 1.2 V, depending on the layer, so only the mean of many is a prediction. A state's shares are as our DFT code divides it among the atoms, and another division would give other shares.", "caution": "Some of these results are doubtful; see the notes after them.", "zero_of_the_shifts": "The blank only adds HfO₂ to HfO₂, which should shift nothing, yet its vacuum step lies 0.26 ± 0.05 V from that of the stack with no layer, for an unknown cause. So the zero of these shifts is unsure by about that much, and those from the blank were mostly more negative than the measured ones.", "threshold_shift_of_all_cells_V": {"mean": -0.447, "standard_error": 0.077, "cells": 127, "mean_from_the_stack_with_no_layer": -0.185}, "r2SCAN": {"vacuum_step_hafnia_less_silica_eV": -0.928, "slab_gap_eV": 2.958, "highest_filled_state_shares": {"O": 0.94, "Si": 0.0, "Hf": 0.06, "Mo": 0.0, "Pr": 0.0}, "lowest_empty_state_shares": {"O": 0.37, "Si": 0.0, "Hf": 0.02, "Mo": 0.58, "Pr": 0.03}, "threshold_shift_V": -0.66, "largest_force_left_eV_per_angstrom": 0.598, "dopants": {"Mo": {"effective_coordination_number": 4.11, "oxygen_bond_angstrom": 1.787, "share_of_its_oxygens_on_Si": 0.06, "share_of_its_oxygens_on_Hf": 0.29}, "Pr": {"effective_coordination_number": 5.68, "oxygen_bond_angstrom": 2.395, "share_of_its_oxygens_on_Si": 0.35, "share_of_its_oxygens_on_Hf": 0.22}}, "Si_O_Si_bridges": 45, "oxygens_on_one_Si": 6, "O_O_bonds": 0}, "structure_from_the_learned_potentials": {"cell_angstrom": [10.5, 10.5, 30.0], "elements": "O Si O O Si O O O O O O O Si Si O O Si Si O O Si O O O O O O Si Si O Si Si O Si Si Si O Si O O O Si Si O O O O O Si Si O O Si Si O O O O O O Si O O O O Si O O O O Si O O O O Hf O O Hf O O O O O O O Hf O O O O O O Hf O O O O Hf O O O Hf Hf O O Hf Hf O O O O O O O O Hf O Hf O Hf Hf O Hf O Hf O Hf O Hf Hf O Hf O O Hf O Hf Hf O O Hf O Hf Mo O O O O O O O Mo O Pr O Pr O O O O Pr O O Mo O O Pr Mo O", "tags": "11101010001001110000010010011111101100010101111100010010000101001011001012222211221111222121212211221211112221111112122212222121211121212221121111111111111111111111111111", "positions_angstrom": [[9.562, 1.425, 11.571], [1.748, 7.986, 11.74], [7.019, 1.186, 12.037], [10.174, 3.996, 5.132], [5.513, 1.623, 11.578], [6.128, 1.006, 5.61], [5.514, 1.664, 9.964], [4.032, 7.667, 8.233], [0.287, 7.834, 7.448], [8.171, 8.088, 7.797], [4.336, 0.692, 12.118], [9.475, 1.37, 5.523], [5.433, 10.312, 6.504], [3.364, 4.278, 9.42], [9.92, 8.559, 9.737], [9.802, 8.801, 16.149], [9.619, 8.668, 8.198], [2.504, 10.096, 6.766], [2.319, 4.42, 5.51], [2.261, 8.677, 5.964], [0.765, 8.012, 5.903], [6.909, 7.006, 9.888], [1.303, 0.606, 6.393], [10.314, 9.224, 5.293], [8.316, 9.5, 11.495], [5.412, 8.695, 6.187], [7.575, 3.194, 5.434], [1.295, 4.083, 10.484], [4.152, 9.59, 12.054], [4.826, 4.484, 10.064], [7.355, 6.57, 11.384], [6.176, 8.053, 13.949], [10.296, 4.113, 9.735], [4.936, 7.294, 6.929], [5.327, 4.57, 11.616], [8.276, 0.594, 11.161], [6.409, 2.52, 7.736], [6.594, 1.3, 8.798], [6.242, 6.45, 7.376], [2.429, 2.997, 9.938], [8.523, 5.543, 8.356], [9.46, 8.392, 11.251], [10.264, 0.127, 6.177], [7.958, 0.937, 9.579], [8.966, 6.837, 11.467], [1.7, 6.667, 12.59], [6.976, 4.971, 11.541], [9.243, 9.76, 19.099], [9.132, 2.937, 5.84], [0.816, 5.0, 5.764], [6.099, 10.469, 7.987], [2.095, 7.992, 10.164], [6.217, 2.586, 6.111], [9.75, 4.507, 8.23], [2.234, 5.339, 9.992], [9.269, 3.171, 7.445], [0.504, 5.069, 7.362], [4.152, 6.164, 6.053], [0.719, 6.55, 5.2], [4.33, 9.173, 10.46], [3.755, 4.588, 6.283], [4.448, 5.497, 12.512], [2.544, 9.824, 8.358], [3.454, 4.271, 7.847], [0.264, 8.661, 12.132], [7.463, 6.754, 8.369], [5.308, 3.073, 12.243], [5.124, 9.029, 13.194], [3.888, 0.28, 6.363], [4.923, 3.544, 5.785], [3.278, 8.676, 9.284], [9.679, 10.195, 7.64], [9.146, 4.228, 21.126], [2.724, 2.475, 22.848], [10.498, 2.467, 23.043], [4.128, 7.716, 23.338], [2.756, 0.718, 24.799], [8.008, 0.719, 24.799], [10.175, 4.303, 19.143], [3.753, 9.441, 19.119], [10.492, 5.963, 23.047], [8.002, 4.218, 24.814], [3.726, 5.217, 16.183], [9.136, 7.651, 21.217], [0.114, 4.189, 17.165], [3.246, 7.366, 14.612], [9.375, 4.214, 23.338], [2.752, 4.215, 24.809], [0.318, 0.712, 24.858], [6.292, 9.736, 19.637], [2.716, 5.961, 22.851], [8.116, 3.751, 16.401], [7.966, 5.961, 22.853], [7.807, 6.036, 20.663], [7.975, 2.477, 22.853], [10.499, 9.462, 23.039], [6.451, 1.944, 19.594], [1.453, 7.852, 20.636], [1.466, 2.466, 24.43], [8.005, 7.714, 24.804], [8.747, 6.082, 15.421], [5.564, 7.721, 24.868], [5.212, 7.866, 19.552], [10.303, 0.907, 19.175], [5.635, 1.054, 17.282], [3.853, 6.021, 19.315], [4.128, 4.218, 23.338], [6.717, 2.469, 24.435], [5.245, 9.466, 23.046], [3.604, 4.16, 21.19], [3.81, 2.503, 19.182], [8.848, 2.493, 18.925], [6.705, 7.733, 20.944], [3.87, 0.738, 21.186], [4.963, 7.613, 17.461], [0.314, 7.715, 24.863], [5.009, 4.344, 19.538], [5.568, 0.718, 24.861], [9.38, 7.712, 23.335], [5.561, 4.218, 24.867], [8.08, 9.31, 20.659], [4.134, 0.72, 23.334], [2.753, 7.714, 24.805], [6.712, 5.967, 24.438], [5.249, 2.47, 23.045], [7.858, 2.627, 20.808], [5.242, 5.969, 23.052], [2.581, 9.4, 20.754], [2.723, 9.465, 22.85], [2.497, 6.186, 20.757], [7.162, 2.332, 17.546], [6.269, 6.09, 19.214], [1.465, 9.462, 24.43], [1.18, 5.254, 19.764], [7.975, 9.465, 22.851], [2.557, 2.334, 20.711], [0.311, 4.213, 24.864], [9.385, 0.714, 23.333], [6.715, 9.466, 24.432], [7.417, 8.394, 17.393], [0.736, 2.696, 19.94], [1.461, 5.962, 24.434], [4.0, 7.789, 21.228], [4.929, 0.659, 19.044], [3.692, 6.965, 16.318], [1.391, 0.419, 20.317], [0.744, 5.651, 15.018], [8.226, 0.654, 16.65], [6.544, 4.247, 20.897], [5.889, 3.881, 17.792], [8.754, 5.692, 18.907], [0.226, 0.37, 14.556], [9.81, 4.676, 15.62], [8.916, 0.803, 21.156], [6.92, 5.865, 16.95], [0.658, 1.123, 17.355], [2.64, 4.867, 13.811], [7.329, 9.075, 14.624], [9.741, 3.454, 14.311], [2.649, 9.154, 12.465], [6.796, 7.315, 12.647], [9.175, 3.492, 12.164], [2.152, 7.504, 16.938], [2.064, 2.545, 15.02], [1.394, 1.042, 15.655], [2.538, 10.208, 15.663], [0.942, 3.942, 12.029], [1.15, 8.311, 14.749], [8.182, 9.42, 16.249], [5.757, 7.024, 15.083]]}, "structure_after_r2SCAN": {"cell_angstrom": [10.5, 10.5, 30.0], "elements": "O Si O O Si O O O O O O O Si Si O O Si Si O O Si O O O O O O Si Si O Si Si O Si Si Si O Si O O O Si Si O O O O O Si Si O O Si Si O O O O O O Si O O O O Si O O O O Si O O O O Hf O O Hf O O O O O O O Hf O O O O O O Hf O O O O Hf O O O Hf Hf O O Hf Hf O O O O O O O O Hf O Hf O Hf Hf O Hf O Hf O Hf O Hf Hf O Hf O O Hf O Hf Hf O O Hf O Hf Mo O O O O O O O Mo O Pr O Pr O O O O Pr O O Mo O O Pr Mo O", "tags": "11101010001001110000010010011111101100010101111100010010000101001011001012222211221111222121212211221211112221111112122212222121211121212221121111111111111111111111111111", "positions_angstrom": [[9.33, 1.556, 11.675], [1.751, 8.086, 11.777], [6.772, 0.866, 11.974], [10.174, 3.996, 5.132], [5.448, 1.656, 11.504], [6.128, 1.006, 5.61], [5.486, 1.74, 9.897], [4.032, 7.667, 8.233], [0.287, 7.834, 7.448], [8.171, 8.088, 7.797], [4.094, 0.944, 11.963], [9.475, 1.37, 5.523], [5.433, 10.312, 6.504], [3.306, 4.341, 9.436], [9.939, 8.495, 9.734], [9.361, 9.842, 16.198], [9.619, 8.668, 8.198], [2.504, 10.096, 6.766], [2.319, 4.42, 5.51], [2.261, 8.677, 5.964], [0.765, 8.012, 5.903], [6.871, 7.059, 9.854], [1.303, 0.606, 6.393], [10.314, 9.224, 5.293], [8.374, 9.522, 11.462], [5.412, 8.695, 6.187], [7.575, 3.194, 5.434], [1.246, 4.174, 10.533], [3.956, 9.837, 11.954], [4.71, 4.591, 10.2], [7.23, 6.726, 11.396], [6.014, 8.416, 13.819], [10.261, 4.133, 9.745], [4.936, 7.294, 6.929], [5.258, 4.591, 11.754], [8.172, 0.607, 11.191], [6.409, 2.52, 7.736], [6.594, 1.3, 8.798], [6.242, 6.45, 7.376], [2.388, 3.077, 10.023], [8.523, 5.543, 8.356], [9.443, 8.368, 11.235], [10.264, 0.127, 6.177], [7.942, 0.942, 9.586], [8.858, 6.86, 11.505], [1.925, 6.761, 12.575], [6.851, 5.16, 11.655], [8.53, 10.647, 19.002], [9.132, 2.937, 5.84], [0.816, 5.0, 5.764], [6.099, 10.469, 7.987], [2.076, 8.03, 10.182], [6.217, 2.586, 6.111], [9.75, 4.507, 8.23], [2.143, 5.409, 9.918], [9.269, 3.171, 7.445], [0.504, 5.069, 7.362], [4.152, 6.164, 6.053], [0.719, 6.55, 5.2], [4.281, 9.281, 10.427], [3.755, 4.588, 6.283], [4.348, 5.298, 12.798], [2.544, 9.824, 8.358], [3.454, 4.271, 7.847], [0.191, 8.557, 12.212], [7.463, 6.754, 8.369], [5.579, 3.083, 12.201], [4.872, 9.302, 13.136], [3.888, 0.28, 6.363], [4.923, 3.544, 5.785], [3.259, 8.683, 9.286], [9.679, 10.195, 7.64], [8.41, 5.092, 21.042], [1.997, 3.382, 22.751], [9.771, 3.374, 22.946], [3.401, 8.623, 23.241], [2.029, 1.625, 24.702], [7.281, 1.626, 24.702], [9.477, 5.174, 19.084], [3.061, 10.339, 18.986], [9.765, 6.87, 22.95], [7.275, 5.124, 24.717], [3.023, 5.697, 16.448], [8.416, 8.551, 21.121], [-0.37, 4.966, 17.175], [2.655, 7.912, 15.015], [8.648, 5.121, 23.242], [2.025, 5.122, 24.712], [-0.41, 1.619, 24.761], [5.601, 10.614, 19.475], [1.988, 6.868, 22.754], [7.595, 4.642, 16.414], [7.238, 6.868, 22.756], [7.072, 6.922, 20.587], [7.248, 3.384, 22.756], [9.771, 10.368, 22.942], [5.786, 2.757, 19.48], [0.789, 8.764, 20.473], [0.738, 3.373, 24.334], [7.278, 8.621, 24.707], [8.568, 7.074, 15.659], [4.836, 8.628, 24.771], [4.545, 8.817, 19.424], [9.62, 1.771, 19.103], [4.888, 1.996, 17.168], [2.999, 6.829, 19.044], [3.401, 5.125, 23.241], [5.99, 3.376, 24.338], [4.517, 10.373, 22.949], [2.939, 5.079, 21.081], [3.122, 3.4, 19.086], [8.167, 3.36, 18.846], [6.0, 8.65, 20.832], [3.179, 1.646, 21.08], [4.256, 8.352, 17.325], [-0.414, 8.622, 24.766], [4.3, 5.229, 19.394], [4.841, 1.625, 24.764], [8.653, 8.619, 23.238], [4.834, 5.124, 24.77], [7.383, 10.208, 20.564], [3.407, 1.626, 23.237], [2.026, 8.621, 24.709], [5.985, 6.874, 24.341], [4.522, 3.377, 22.948], [7.142, 3.505, 20.72], [4.514, 6.876, 22.955], [1.902, 10.306, 20.649], [1.995, 10.372, 22.753], [1.802, 7.091, 20.647], [6.491, 3.17, 17.452], [5.5, 6.982, 19.167], [0.737, 10.369, 24.334], [0.31, 6.089, 20.075], [7.247, 10.372, 22.754], [1.866, 3.249, 20.619], [-0.417, 5.12, 24.768], [8.658, 1.621, 23.236], [5.988, 10.373, 24.336], [6.843, 9.208, 17.235], [0.076, 3.561, 19.793], [0.734, 6.868, 24.338], [3.33, 8.671, 21.094], [4.219, 1.57, 18.923], [2.794, 7.432, 16.717], [0.691, 1.312, 20.279], [0.324, 6.097, 14.858], [7.421, 1.451, 16.445], [5.82, 5.101, 20.778], [5.344, 4.744, 17.731], [8.059, 6.572, 18.858], [-0.859, 1.524, 14.471], [9.281, 5.433, 15.641], [8.212, 1.69, 21.076], [6.44, 6.738, 16.95], [-0.049, 1.834, 17.279], [2.425, 5.16, 14.07], [7.082, 9.563, 14.449], [8.966, 4.321, 14.267], [2.456, 9.434, 12.336], [6.643, 7.667, 12.513], [9.07, 3.692, 12.153], [1.154, 7.895, 17.16], [1.433, 3.051, 14.99], [0.488, 1.651, 15.512], [1.396, 10.656, 15.32], [0.845, 4.131, 12.071], [0.352, 8.478, 14.909], [7.655, 10.218, 16.101], [5.611, 7.394, 14.928]]}, "notes_on_the_results": {"known_limit": "Where our DFT code holds a lanthanide's 4f shell in the core, it uses pslibrary's PAW files with an added f projector. That projector was set by agreement with VASP, so a repeat in VASP isn't wholly independent. "}, "run_times": ["melt and quench of 2 cells with the learned potential PET-MAD, 64 runs (170 atoms): 4,188 to 8,327 s each on 4 vCPUs (AMD EPYC).", "r²SCAN relaxation in our DFT code, 128 runs (170 atoms): 178 to 1,289 s each on 16 vCPUs (AMD EPYC, Intel Xeon).", "HSE06 single point in our DFT code, 4 runs (170 atoms): 519 to 1,327 s each on 16 vCPUs (AMD EPYC, Intel Xeon)."]}